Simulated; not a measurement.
{"formula": "K2Y2PaSe6", "space_group": "C2/m", "property": "relaxed structure and formation energy", "method": {"name": "r²SCAN+rVV10", "program": "dft", "known_error": "On compounds of Pa to Cm in our tests, with or without rVV10, it missed over 50 measured formation enthalpies by 0.07 to 0.08 eV per atom and 147 volumes by 2.2% on average. Its competing phases and elements may have used any of our builds. Put on one zero, their energies agreed within 0.13 meV per atom in nine of ten, but about one magnetic run in fifty ended in another state."}, "notes": ["A learned potential took the relaxation's first steps, and DFT finished it. No distortion of lower symmetry was looked for, except any that an order of spins or orbitals brings, so the crystal may be unstable against one.", "The values with spin–orbit coupling rest on a further run, with no atom moved and the spins started along c. All the others leave it out. With Pa to Cm we haven't tested the coupling's effect on the formation energy against measurement, and it can differ much between functionals and between programs.", "The hull is built from a list of measured and predicted phases of these elements, in the same method. Most of those were relaxed by a learned potential and then loosely by DFT, which in a few left the potential's cell as it was.", "In our tests the cohesive energies of 22 transition metals missed by 0.4 eV per atom on average, and a compound carries its elements' errors in proportion.", "In our tests the cohesive energies of Th to Cm missed by up to 1 eV per atom.", "A label such as Se1 counts that element's sites, in the structure's order.", "The formation energy is relative to bcc K, hcp Y (ferromagnetic in r²SCAN+rVV10, unlike the real metal; the moments lower that metal by about 40 meV per Y atom), tetragonal Pa and trigonal Se.", "Our list of phases has no other structure of this formula, so none was compared.", "Few compounds of Pa have been made, so a missing competing phase is likelier than usual.", "A partly filled 5f shell has several states in r²SCAN, and a calculation can end in one that is up to 0.1 eV per atom above the lowest, with another gap and another ranking of the magnetic orders.", "The moments on protactinium are the spins alone, without the orbital moment, which opposes the spin and is usually as large or larger. The real moments on protactinium, and their order, may be quite different, or they may vanish.", "Protactinium has no stable isotope, so this crystal is radioactive.", "With spin–orbit coupling a gap in r²SCAN+rVV10 is usually too narrow, so it needn't be nearer the real one than the gap without.", "r²SCAN+rVV10 can choose the wrong magnetic order, or give one to a crystal that really has none."], "caution": "Some of these results are doubtful; see the notes after them.", "structure": {"cell": {"a": 7.205, "b": 12.474, "c": 8.041, "beta": 107.48}, "sites": [["K", "4g", 0, 0.1675, 0], ["Y", "4h", 0, 0.3335, 0.5], ["Pa", "2c", 0, 0, 0.5], ["Se", "4i", 0.2637, 0, 0.2948], ["Se", "8j", 0.2348, 0.1664, 0.7053]], "relaxed_in": "r²SCAN+rVV10", "before_relaxation": {"source": "a calculated one from the Alexandria database", "space_group": "C2/m", "cell": {"a": 7.244, "b": 12.528, "c": 8.234, "beta": 107.24}, "sites": [["K", "4g", 0, 0.1679, 0], ["Y", "4h", 0, 0.3334, 0.5], ["Pa", "2c", 0, 0, 0.5], ["Se", "4i", 0.2622, 0, 0.2989], ["Se", "8j", 0.2327, 0.1656, 0.7016]]}}, "values": {"formation_energy_eV_per_atom": -1.93, "energy_above_hull_meV_per_atom": 14, "cohesive_energy_eV_per_atom": 4.99, "band_gap_eV": 0.78, "gap_is_direct": false, "least_direct_gap_eV": 0.8, "density_g_per_cm3": 4.63, "volume_Å3_per_atom": 31.33, "magnetic_order": "ferromagnetic", "kind_of_order_is_decided_in_this_method": false, "net_moment_μB_per_formula_unit": 1.0, "formation_energy_with_spin_orbit_eV_per_atom": -1.929, "band_gap_with_spin_orbit_eV": 0.63, "dimensions_of_bonding": 3, "is_polar": false, "nearest_neighbours_Å": {"Pa–Se": 2.87, "Y–Se": 2.87, "K–Se": 3.29}, "neighbours": {"K": "6 Se (2 at 3.29 and 4 at 3.30 Å) [KSe₆ octahedron, angles 78 to 102°]", "Y": "6 Se (4 at 2.87 and 2 at 2.88 Å) [YSe₆ octahedron]", "Pa": "6 Se at 2.87 Å [PaSe₆ octahedron]", "Se1": "1 Pa at 2.87 Å, 2 Y at 2.87 Å and 2 K at 3.30 Å", "Se2": "1 Pa at 2.87 Å, 2 Y at 2.87 and 2.88 Å and 2 K at 3.29 and 3.30 Å"}, "lowest_mixture_of_other_formulas": [{"formula": "KYSe2", "space_group": "R-3m", "share_of_atoms": 0.727, "formation_energy_eV_per_atom": -2.06, "structure_is_by_analogy": true}, {"formula": "PaSe2", "space_group": "Pnma", "share_of_atoms": 0.273, "formation_energy_eV_per_atom": -1.637, "structure_is_by_analogy": true}], "energy_above_that_mixture_meV_per_atom": 14}, "notes_on_the_results": {"notes": ["Through its 6 Se, Y shares edges with 3 Y and 3 Pa. Through its 6 Se, Pa shares edges with 6 Y. That count leaves out K.", "The relaxed crystal is itself among the listed phases, one from Alexandria.", "The magnetic order is undecided, since the lowest states are too close to rank with confidence.", "The band gap is indirect, from Γ to the zone-boundary point k = (0.5, 0.5, −0.5). Both edges of the gap belong to the majority spin. The least direct gap within one spin lies at the zone-boundary point k = (0, 1, 0). r²SCAN puts the filled 5f levels of protactinium too high and the empty ones too low, so the real gap may be much wider than r²SCAN's. Here k is in the reciprocal axes of the conventional cell."]}, "run_times": {"relaxation_and_ground_state": ["The learned potential PET-MAD, first guess at the structure, which DFT may not use (11 atoms): 12 s on 4 vCPUs (Intel Xeon).", "r²SCAN+rVV10 single point, 7 runs (11 atoms): from 13 s (32 k-points, light settings) to 26 s (42 k-points, spin-polarised, light settings) on 4 vCPUs, summing to 2.3 min.", "r²SCAN+rVV10 single point, 9 runs (spin-polarised): from 11 s (11 atoms, 128 k-points) to 27 s (22 atoms, 54 k-points) on 16 vCPUs, summing to 2.4 min.", "r²SCAN+rVV10 relaxation (11 atoms, 63 k-points, spin-polarised, 5 steps): 32 s on 16 vCPUs (Intel Xeon).", "r²SCAN+rVV10 single point with band energies, 4 runs (11 atoms, spin-polarised): from 10 s (32 k-points, bands at 12 k-points) to 50 s (108 k-points, bands at 136 k-points) on 16 vCPUs, summing to 93 s.", "r²SCAN+rVV10+SOC single point with band energies, 2 runs (11 atoms, 32 k-points): 19 s (bands at 12 k-points) and 35 s (with a search for the band edges over many further k-points) on 16 vCPUs (AMD EPYC).", "Together these used 97 vCPU-minutes."]}}